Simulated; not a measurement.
{"fragment": "SiFI2", "formula": "SiFI2", "face": "ZrSi₂(021)", "about": "Part of a network of reactions for the thermal atomic layer deposition of ZrSi2 on itself. The slab was cut from the crystal at rev-vdW-DF2's lattice (a = 3.698, b = 14.789, c = 3.674 Å), and is 8.9 Å thick, with its lowest 56% of atoms held and Si outermost. In rev-vdW-DF2 it had the lowest surface energy, by only 2.8%, of 36 endings of 9 low-index faces that aren't polar, each in its smallest cell, at chemical potentials midway between those of the film's equilibria with its two neighbouring solids. In rev-vdW-DF2's tests of this slab with Cl, CO and an adatom, a finer k-mesh than the energies' moved an energy of adsorption by up to 0.02 eV (1.3%), a wider cell (where the site was the same) by 0.03 eV (2.3%), and more held layers by 0.10 eV (7.1%), where the percentages are of those energies' mean size. By rev-vdW-DF2's static energies this ending would take up more Si even at the film's Si-poor limit, so a lone fragment here binds to a face that would probably be partly covered.", "method": "Plane-wave PAW DFT. rev-vdW-DF2 made the structures and vibrations, from starts that learned potentials proposed, and r²SCAN+rVV10, optB88-vdW and RPBE are single points on those structures. optB88-vdW is close kin to rev-vdW-DF2, so their agreement shows little, and RPBE has no dispersion, so it binds large fragments too weakly. A star marks what is adsorbed. Each fragment is alone in its cell on a clean face, where a film that grows is crowded and rough. Energies are electronic, with no zero-point energy unless they say so. The slab is Zr18Si36, with its lowest 30 atoms held, in a cell of 0.92 nm² by 25 Å, with a dipole correction. Its k-mesh is 2×2 shifted for structures and 3×3 for energies, which are extrapolated from a Gaussian smearing of 0.2 eV. Each energy had a search for lower electronic states. rev-vdW-DF2's also tested for a magnet, and the other methods have spin only where it found one. Free molecules and solids were relaxed in rev-vdW-DF2 too, in cells and meshes of their own, and each method has one cutoff for them and the slab. Atoms count as bonded within 1.22 times the sum of their covalent radii plus 0.1 Å, and hollows of different stacking aren't told apart. Wavenumbers are with the slab held still, so by the reduced mass the stretch of a bond to one of its atoms is too low, by up to about half where that atom is much the lighter.", "search": "The learned potential PET-MAD relaxed 112 starts, which were made by docking it at random sites. It then tried 64 changes to the lowest. Another learned potential relaxed 144 more starts. DFT relaxed 5 of the proposed structures.", "known_errors": ["Against 9 binding energies of H, O and small molecules on Ru, Rh and Ir, derived from measurements, the mean absolute error was 0.33 eV (29% of the mean size) in rev-vdW-DF2, 0.49 (43%) in r²SCAN+rVV10, 0.33 (29%) in optB88-vdW and 0.29 (25%) in RPBE. In rev-vdW-DF2, all of them were too strong. RPBE's error is mostly that of NH₃ and two alkanes, which it binds too weakly or not at all. In rev-vdW-DF2, 7 differences between them of over 0.2 eV (0.61 on average) were 25% off, and 100% had the right sign. So rev-vdW-DF2 missed our pass mark (0.2 eV and 25%, with differences under 50% off and 85% right in sign). Trends between faces are barely tested. No measured case had a halogen, a precursor or a large ligand, or was on Mo or a compound.", "A random 75 early fragments were searched again, about three times as hard and from another seed. In rev-vdW-DF2 that found a state over 0.1 eV lower (3% of a mean formation energy) in 6 of them, by at most 0.8 eV. The larger ones among them had had about 50 to 65 starts on PET-MAD, where later ones have 112."], "first_starts_that_became_something_else_on_PET-MAD": {"SiFI* + I*": 34, "SiI* + F* + I*": 5, "SiF* + 2 I*": 4, "SiI2* + F*": 1}, "formation_energy_eV": {"reaction": "HF(g) + SiH4(g) + 2 HI(g) → SiFI2* + 3.5 H2(g)", "rev-vdW-DF2": -3.82, "r²SCAN+rVV10": -3.99, "optB88-vdW": -3.91, "RPBE": -2.52, "range": "1.47 eV, 41% of their mean size (0.17 eV without RPBE)", "signs": "agree"}, "in_rev-vdW-DF2": {"bonded": "Si to 1 Si; I to 1 Zr", "bonds_to_the_slab_Å": {"Si2–Si(s)": [2.3], "I4–Zr(s)": [3.39]}, "own_bonds_Å": {"F1–Si2": 1.61, "Si2–I3": 2.49, "Si2–I4": 2.54}, "bader_charge_e": -0.45, "bader_charges_e": {"F1": -0.86, "Si2": 1.29, "I3": -0.46, "I4": -0.41}, "work_function_eV": {"clean": 4.95, "with_it": 4.72}, "d_band_centre_of_the_bonded_atoms_when_clean_eV": 1.29, "largest_move_of_a_slab_atom_Å": 0.29, "wavenumbers_cm-1": "24 26 37 39 51 78 132 165 196 328 380 829", "poses_and_their_eV_above_it_on_the_structures_mesh": [["Si to 1 Si; I to 1 Zr", 0.0], ["F to 1 Zr; Si to 1 Si and 1 Zr", 0.07]], "structure_Å": "F1 0.00 0.00 2.46; Si2 0.15 1.36 1.62; I3 -1.56 2.91 2.56; I4 2.51 2.18 2.13; Si(s) 0.25 1.36 -0.67; Zr(s) 2.98 1.86 -1.21"}, "run_times": ["a search for a fragment's poses with the learned potential PET-MAD (58 atoms): 207 s on 16 vCPUs (AMD EPYC).", "relaxations with a learned potential, and not DFT (58 atoms): 25 s on one shared H100.", "rev-vdW-DF2 relaxation of a slab, 6 runs (54 to 58 atoms): 18 to 168 s each on 16 vCPUs (AMD EPYC, Intel Xeon).", "rev-vdW-DF2 single point on a slab, with a search for lower electronic states, 4 runs (54 to 58 atoms): 11 to 145 s each on 16 vCPUs (AMD EPYC).", "r²SCAN+rVV10 single point on a slab, with a search for lower electronic states, 2 runs (54 to 58 atoms): 92 to 105 s each on 16 vCPUs (AMD EPYC, Intel Xeon).", "optB88-vdW single point on a slab, with a search for lower electronic states, 2 runs (54 to 58 atoms): 30 to 50 s each on 16 vCPUs (AMD EPYC, Intel Xeon).", "RPBE single point on a slab, with a search for lower electronic states, 2 runs (54 to 58 atoms): 16 to 43 s each on 16 vCPUs (AMD EPYC, Intel Xeon).", "rev-vdW-DF2 force constants of an adsorbate by finite differences in the DFT code (58 atoms): 149 s on 16 vCPUs (AMD EPYC)."]}